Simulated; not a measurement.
{"formula": "Y8ZnTe4Se3", "space_group": "R-3m", "property": "Bader charges", "method": {"name": "r²SCAN+rVV10, with Bader's analysis of the density", "program": "our DFT code", "known_error": "In our tests on over 100 crystals, our DFT code's and VASP's mean charges of an element differed by 0.01 e in the median, and by about 0.3 e at most, in perchlorates, where our DFT code's match a calculation with all the electrons."}, "notes": ["Sites are numbered by element in the order of the structure's list, and are given only where an element's atoms differ by 0.05 e or more.", "A Bader charge is not an oxidation state: in a salt it's usually smaller, and in an alloy it also counts how the atoms share the space.", "Our own script averages the atoms' charges, and gives any maximum of the density on a bond between two like atoms of a non-metal or metalloid to those atoms.", "Electrons between the atoms, as in an electride, count as an atom's unless the density has a maximum there.", "The values leave out spin–orbit coupling."], "structure": {"cell": {"a": 8.362, "c": 21.057}, "sites": [["Y", "6c", 0, 0, 0.2602], ["Y", "18h", 0.1613, 0.8387, 0.0733], ["Zn", "3a", 0, 0, 0], ["Te", "3b", 0, 0, 0.5], ["Te", "9d", 0.5, 0, 0.5], ["Se", "9e", 0.5, 0, 0]], "relaxed_in": "r²SCAN+rVV10", "starting_structure": "a calculated one from the Alexandria database"}, "values": {"mean_charges_e": {"Y": 1.66, "Zn": -2.31, "Te": -1.47, "Se": -1.68}, "charges_of_unlike_sites_e": {"Te1": -1.43, "Te2": -1.49}, "mean_basin_volumes_Å3": {"Y": 16.9, "Zn": 33.4, "Te": 39.9, "Se": 32.3}}, "ground_state": {"method": "r²SCAN+rVV10", "program": "our DFT code", "energy_above_hull_meV_per_atom": 14, "magnetic_order": "none"}, "run_times": {"this_property": ["Our DFT code, r²SCAN+rVV10 single point with Bader charges (16 atoms, 8×8×8 k-mesh): 34 s on 16 vCPUs (AMD EPYC)."]}}